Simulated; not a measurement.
{"formula": "Ba8ZnIn2", "space_group": "C2/m", "property": "altermagnetism and spin splitting", "method": {"name": "r²SCAN", "program": "dft", "known_error": "Its classing of a given order agreed with a second analysis for all 137 antiferromagnets in our tests, so it is as sure as the calculated order and structure."}, "notes": ["The remaining notes are on the crystal's structure and ground state.", "r²SCAN can give a metal moments that are too large, or that the real one lacks, and can choose the wrong order."], "caution": "The crystal's structure or ground state is in some doubt; see the notes after the results.", "values": {"is_altermagnet": false, "largest_spin_moment_within_a_sphere_μB": 0.21}, "structure": {"cell": {"a": 21.419, "b": 6.013, "c": 8.287, "beta": 108.2}, "sites": [["Ba", "4i", 0.0984, 0, 0.4311], ["Ba", "4i", 0.1606, 0, 0.9548], ["Ba", "4i", 0.2933, 0, 0.7021], ["Ba", "4i", 0.4718, 0, 0.2077], ["Zn", "2a", 0, 0, 0], ["In", "4i", 0.3163, 0, 0.2976]], "relaxed_in": "r²SCAN", "starting_structure": "a calculated one from the Alexandria database"}, "ground_state": {"method": "r²SCAN", "program": "dft", "energy_above_hull_meV_per_atom": 13, "magnetic_order": "antiferromagnetic", "kind_of_order_is_decided_in_this_method": false}, "notes_on_the_results": {"notes": ["In the calculated order, spins are parallel out to 10.24 Å, and opposed in all of the Zn–Zn pairs at 11.12 Å and in all at 11.70 Å. The real crystal's pattern can be another.", "It isn't an altermagnet, since a translation takes one spin's atoms to the other's, which makes the two spins' bands the same at every k-point. None of the orders that were searched is one.", "The remaining notes are on the crystal's structure and ground state.", "The magnetic order is undecided, since the lowest states are too close to rank with confidence."]}}